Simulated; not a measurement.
{"formula": "K2LiBS3", "space_group": "C2", "property": "spin–orbit splittings at the band edges", "method": {"name": "r²SCAN with spin–orbit coupling", "program": "dft", "known_error": "In our tests on 11 semiconductors with no atom heavier than tellurium, r²SCAN's split-off energies were typically 5% under the measured ones (in Carrier and Wei, arXiv:cond-mat/0403409), while its gaps are usually too narrow, and its spin splittings have had only one test against measurement (Sakano et al., arXiv:1205.3005)."}, "notes": ["The bands, and so the gap, were made self-consistent with spin–orbit coupling, with no atom moved.", "Coordinates of k are in the reciprocal axes of the conventional cell.", "The remaining notes are on the crystal's structure and ground state.", "The gap in r²SCAN is typically 20 to 30% too narrow, by our tests."], "values": {"r²SCAN_gap_without_the_coupling_eV": 3.39, "r²SCAN_gap_with_the_coupling_eV": 3.39, "valence_top_at": "zone-boundary point k = (1, 0, 0)", "conduction_bottom_at": "zone-boundary point k = (1, 0, −0.5)", "valence_spin_splitting_meV": 0, "valence_spin_splitting_coefficient_α_eV_Å": "under 0.05", "conduction_spin_splitting_meV": 0, "conduction_spin_splitting_coefficient_α_eV_Å": "under 0.05"}, "structure": {"cell": {"a": 10.249, "b": 7.662, "c": 8.772, "beta": 104.84}, "sites": [["K", "2a", 0, 0, 0], ["K", "2b", 0, 0.2209, 0.5], ["K", "4c", 0.162, 0.715, 0.6818], ["Li", "4c", 0.1291, 0.4569, 0.979], ["B", "4c", 0.1589, 0.6897, 0.2255], ["S", "4c", 0.0742, 0.4793, 0.2373], ["S", "4c", 0.1443, 0.8757, 0.3474], ["S", "4c", 0.2427, 0.2051, 0.9225]], "relaxed_in": "r²SCAN", "starting_structure": "a calculated one from the Open Quantum Materials Database"}, "ground_state": {"method": "r²SCAN", "program": "dft", "energy_above_hull_meV_per_atom": 0, "magnetic_order": "none"}, "notes_on_the_results": {"notes": ["Without the coupling, neither edge is a threefold level that lies clear of the other bands, so no split-off energy is given.", "Spins at the valence edge: the band's two branches lie within 1 meV of each other. Near the zone-boundary point k = (1, 0, 0) they have no splitting that is linear in k, or one with a coefficient under 0.05 eV Å. The fit gives about 0.015, which is too small to be resolved here.", "Spins at the conduction edge: the band's two branches lie within 1 meV of each other. Near the zone-boundary point k = (1, 0, −0.5) they have no splitting that is linear in k, or one with a coefficient under 0.05 eV Å. The fit gives about 0.006, which is too small to be resolved here."]}, "run_times": {"this_property": ["r²SCAN+SOC single point with band energies (14 atoms, 30 k-points, with a search for the band edges over many further k-points): 29 s on 16 vCPUs (AMD EPYC)."]}}